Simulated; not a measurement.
{"formula": "MgCoSn4", "space_group": "I4/mcm", "property": "plasma frequency and Fermi velocity", "method": {"name": "r²SCAN", "program": "The DFT code and BoltzTraP2 26.3.1", "known_error": "In our tests on 28 metals, its plasma frequencies missed the measured ones by 13% in the median and were mostly too high, most of all in the magnets Fe and FeSn, at 1.7 and 2.6 times the measured."}, "notes": ["BoltzTraP2 interpolated the bands from 1352 irreducible k-points. The sums over the Fermi surface are at 300 K, without spin–orbit coupling. The plasma frequency is Drude's, unscreened. All electrons are taken to have one mean free path λ, which isn't calculated. Correlations that make electrons heavier are left out.", "These are the figures of the magnetic order that is given, and can change much with that order.", "The remaining notes are on the crystal's structure and ground state.", "r²SCAN puts the magnetic metals Cr, Fe and Co too low in energy beside many of their compounds, so one that has been made can seem unstable, most of all where that element is among its competing phases. r²SCAN puts grey tin, the reference for Sn, about 0.1 eV per atom too far below white tin, the metal (against the real difference in Mehl et al., arXiv:2010.07168). So a metal's formation energy can be about 0.1 eV too high for each Sn atom, as our fit to measured intermetallics also finds, with a wide scatter. That changes its energy above the hull only where elemental Sn is a competing phase.", "r²SCAN can give a metal moments that are too large, or that the real one lacks, and can choose the wrong order."], "values": {"plasma_frequency_eV": 4.48, "rms_fermi_velocity_1e5_m_per_s": 7.47, "resistivity_times_mean_free_path_1e-16_ohm_m2": 20.4, "lowest_plasma_frequency_eV": 3.79, "highest_plasma_frequency_eV": 5.61, "resistivity_times_mean_free_path_along_best_axis_1e-16_ohm_m2": 14.2, "resistivity_times_mean_free_path_along_worst_axis_1e-16_ohm_m2": 26.1, "spin_polarisation_of_current_percent": 63}, "structure": {"cell": {"a": 6.667, "c": 11.729}, "sites": [["Mg", "4c", 0, 0, 0], ["Co", "4a", 0, 0, 0.25], ["Sn", "16l", 0.1591, 0.6591, 0.1413]], "relaxed_in": "r²SCAN", "starting_structure": "a calculated one, made by putting other elements into a structure from the Materials Project or the Crystallography Open Database and relaxing it with the learned potential PET-OMat"}, "ground_state": {"method": "r²SCAN", "program": "dft", "energy_above_hull_meV_per_atom": 127, "magnetic_order": "ferromagnetic"}, "notes_on_the_results": {"notes": ["The plasma frequency is 3.79 eV in the ab plane and 5.61 along c, with a root mean square of 4.48.", "The resistivity times λ is 26.1 × 10⁻¹⁶ Ω m² in the ab plane and 14.2 along c, with a harmonic mean of 20.4.", "The mean plasma frequency is 4.04 eV for the majority spin and 1.94 eV for the minority spin, which add in squares. In these sums the two spins have 0.25 and 0.05 states per eV and atom, with root-mean-square velocities of 7.36 and 8.02 × 10⁵ m/s. With one relaxation time, the current's spin polarisation is 63%, in favour of the majority spin."]}, "run_times": {"this_property": ["r²SCAN single point with band energies, 10 runs (12 atoms, 8×8×8 k-mesh, spin-polarised): from 22 s (bands at 38 k-points) to 83 s (bands at 676 k-points) on 16 vCPUs (AMD EPYC), summing to 9.7 min.", "BoltzTraP2, band interpolation and Boltzmann transport, 5 runs (12 atoms): from 13 s (16 bands, 38 irreducible k-points) to 47 s (17 bands, 1,352 irreducible k-points) on 4 vCPUs (AMD EPYC), summing to 1.8 min.", "Together these used 2.7 vCPU-hours."]}}